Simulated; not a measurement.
{"formula": "PtAu2Zn7", "space_group": "P3m1", "property": "electric field gradients and quadrupole couplings", "method": {"name": "r²SCAN", "program": "dft", "known_error": "These runs use's own PAW data, which differ from the ground state's."}, "notes": ["The gradients are for atoms at rest. Vzz is the tensor's principal value of largest size. A coupling is the size of eQVzz/h, for the isotope's tabulated quadrupole moment Q (Stone, IAEA, INDC(NDS)-0833, 2021). A site's number counts its element's sites in the structure's order.", "Spin–orbit coupling is left out, which can move the gradients at and beside Pt and Au. In our tests it moved some heavy elements' by next to nothing, and Bi's in Bi₂Se₃ by over half.", "We haven't compared a gradient at Pt with measurement, so the known error doesn't cover it."], "caution": "Some of these results are doubtful; see the notes after them.", "values": {"sites": {"Pt": {"Vzz_1e21_V_per_m2": 4.99, "asymmetry": 0.0}, "Au1": {"Vzz_1e21_V_per_m2": -18.9, "asymmetry": 0.0, "Vzz_axis": "along c (towards a neighbouring Zn)", "isotope": "197Au", "quadrupole_coupling_size_MHz": 250, "highest_NQR_line_MHz": 125}, "Au2": {"Vzz_1e21_V_per_m2": 12.1, "asymmetry": 0.0, "Vzz_axis": "along c (towards a neighbouring Zn)", "isotope": "197Au", "quadrupole_coupling_size_MHz": 161, "highest_NQR_line_MHz": 80.3}, "Zn1": {"Vzz_1e21_V_per_m2": -1.94, "asymmetry": 0.0, "isotope": "67Zn", "quadrupole_coupling_size_MHz": 5.74, "highest_NQR_line_MHz": 1.72}, "Zn2": {"Vzz_1e21_V_per_m2": 1.47, "asymmetry": 0.0, "isotope": "67Zn", "quadrupole_coupling_size_MHz": 4.32, "highest_NQR_line_MHz": 1.3}, "Zn3": {"Vzz_1e21_V_per_m2": -2.85, "asymmetry": 0.0, "isotope": "67Zn", "quadrupole_coupling_size_MHz": 8.41, "highest_NQR_line_MHz": 2.52}, "Zn4": {"Vzz_1e21_V_per_m2": -3.35, "asymmetry": 0.0, "isotope": "67Zn", "quadrupole_coupling_size_MHz": 9.87, "highest_NQR_line_MHz": 2.96}, "Zn5": {"Vzz_1e21_V_per_m2": -0.34, "asymmetry": 0.0, "isotope": "67Zn", "quadrupole_coupling_size_MHz": 0.99, "highest_NQR_line_MHz": 0.297}, "Zn6": {"Vzz_1e21_V_per_m2": null}, "Zn7": {"Vzz_1e21_V_per_m2": 9.51, "asymmetry": 0.0, "isotope": "67Zn", "quadrupole_coupling_size_MHz": 28.1, "highest_NQR_line_MHz": 8.42}}}, "structure": {"cell": {"a": 4.285, "c": 10.422}, "sites": [["Pt", "1a", 0, 0, 0], ["Au", "1b", "1/3", "2/3", 0.3485], ["Au", "1c", "2/3", "1/3", 0.6877], ["Zn", "1a", 0, 0, 0.2491], ["Zn", "1a", 0, 0, 0.7513], ["Zn", "1b", "1/3", "2/3", 0.1048], ["Zn", "1b", "1/3", "2/3", 0.5936], ["Zn", "1b", "1/3", "2/3", 0.8565], ["Zn", "1c", "2/3", "1/3", 0.4343], ["Zn", "1c", "2/3", "1/3", 0.9712]], "relaxed_in": "r²SCAN", "starting_structure": "a calculated one from the Alexandria database"}, "ground_state": {"method": "r²SCAN", "program": "dft", "energy_above_hull_meV_per_atom": 50, "magnetic_order": "none"}, "notes_on_the_results": {"notes": ["In 10²¹ V/m², Vzz comes out as −0.08 (asymmetry 0.00) at Zn6. That isn't given as a value, since it changes much with the k-points.", "By Löwdin's projections in the DFT code, Au1's d orbitals hold 9.79 electrons, and dxy + dx²−y² − (dxz + dyz)/2 − dz² is +0.02, with z along the axis of Vzz; Au2's d orbitals hold 9.78 electrons, and dxy + dx²−y² − (dxz + dyz)/2 − dz² is −0.02, with z along the axis of Vzz. These counts move charge from anions to cations, so they compare only between sites with like neighbours, and to about 0.03 electron. A positive imbalance makes Vzz more positive, but uneven p orbitals, which aren't counted, often outweigh it.", "The gradient at Pt is what is left of large parts that cancel.", "The gradient at Au1 and Au2 is less sure than the known error says. Those of linear gold(I) were 11 to 38% too small, and those of square-planar gold(III) up to 1.9 mm/s off, most of all where the measured one is near zero.", "At Pt, Zn1, Zn2, Zn3, Zn4, Zn5 and Zn7, a coarser mesh of k-points may change the gradient by up to a quarter, or by 0.04 × 10²¹ V/m² where it is small."]}, "run_times": {"this_property": ["r²SCAN single point with electric field gradients (10 atoms, 2,888 k-points): 3.3 min on 4 vCPUs (Intel Xeon).", "r²SCAN single point with electric field gradients on a coarser k-mesh as a check (10 atoms, 1,125 k-points): 73 s on 4 vCPUs (Intel Xeon).", "r²SCAN single point (10 atoms, 576 k-points): 38 s on 4 vCPUs (AMD EPYC).", "Together these used 21 vCPU-minutes."]}}